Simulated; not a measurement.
{"formula": "Mg2VPt9", "space_group": "P4/mmm", "property": "altermagnetism and spin splitting", "method": {"name": "r²SCAN", "program": "dft", "known_error": "Its classing of a given order agreed with a second analysis for all 137 antiferromagnets in our tests, so it is as sure as the calculated order and structure."}, "notes": ["In the calculated order, spins are opposed in all of the V–V pairs at 3.91 Å and in none at 5.53 Å. The real crystal's pattern can be another.", "The values leave out spin–orbit coupling.", "The remaining notes are on the crystal's structure and ground state.", "A non-collinear magnetic order, of which none was calculated, may be lower.", "r²SCAN can give a metal moments that are too large, or that the real one lacks, and can choose the wrong order."], "caution": "The crystal's structure or ground state is in some doubt; see the notes after the results.", "values": {"is_altermagnet": false, "largest_spin_moment_within_a_sphere_μB": 1.09}, "structure": {"cell": {"a": 3.912, "c": 11.741}, "sites": [["Mg", "2g", 0, 0, 0.3351], ["V", "1a", 0, 0, 0], ["Pt", "1c", 0.5, 0.5, 0], ["Pt", "2e", 0, 0.5, 0.5], ["Pt", "2h", 0.5, 0.5, 0.3314], ["Pt", "4i", 0, 0.5, 0.1612]], "relaxed_in": "r²SCAN", "starting_structure": "a calculated one from the Alexandria database"}, "ground_state": {"method": "r²SCAN", "program": "dft", "energy_above_hull_meV_per_atom": 0, "magnetic_order": "antiferromagnetic", "kind_of_order_is_decided_in_this_method": false}, "notes_on_the_results": {"notes": ["It isn't an altermagnet, since a translation takes one spin's atoms to the other's, which makes the two spins' bands the same at every k-point. None of the orders that were searched is one.", "The remaining notes are on the crystal's structure and ground state.", "The magnetic order is undecided, since the lowest states are too close to rank with confidence."]}}